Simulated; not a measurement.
{"formula": "LaAuO3", "space_group": "P2_1/m", "property": "electric field gradients and quadrupole couplings", "method": {"name": "r²SCAN", "program": "dft", "known_error": "These runs use's own PAW data, which differ from the ground state's."}, "notes": ["The gradients are for atoms at rest. Vzz is the tensor's principal value of largest size. A coupling is the size of eQVzz/h, for the isotope's tabulated quadrupole moment Q (Stone, IAEA, INDC(NDS)-0833, 2021). A site's number counts its element's sites in the structure's order.", "Spin–orbit coupling is left out, which can move the gradients at and beside Au. In our tests it moved some heavy elements' by next to nothing, and Bi's in Bi₂Se₃ by over half.", "The remaining notes are on the crystal's structure and ground state.", "In our tests on compounds of Rh, Ir, Pd, Pt or Au with oxygen or a halogen, the gap in r²SCAN was typically 30 to 50% narrower than HSE06's, which may itself be too wide."], "caution": "The crystal's structure or ground state is in some doubt; see the notes after the results.", "values": {"sites": {"La": {"Vzz_1e21_V_per_m2": 8.51, "asymmetry": 0.51, "isotope": "139La", "quadrupole_coupling_size_MHz": 42.4, "highest_NQR_line_MHz": 8.83}, "Au": {"Vzz_1e21_V_per_m2": 18.5, "asymmetry": 0.66, "Vzz_axis": "at 89° to its shortest bond (to O)", "isotope": "197Au", "quadrupole_coupling_size_MHz": 244, "highest_NQR_line_MHz": 131}, "O1": {"Vzz_1e21_V_per_m2": -15.4, "asymmetry": 0.51, "isotope": "17O", "quadrupole_coupling_size_MHz": 9.52, "highest_NQR_line_MHz": 2.73}, "O2": {"Vzz_1e21_V_per_m2": 12.4, "asymmetry": 0.12, "isotope": "17O", "quadrupole_coupling_size_MHz": 7.71, "highest_NQR_line_MHz": 2.31}}}, "structure": {"cell": {"a": 3.97, "b": 6.596, "c": 6.485, "beta": 111.81}, "sites": [["La", "2e", 0.2997, 0.25, 0.5899], ["Au", "2a", 0, 0, 0], ["O", "2e", 0.709, 0.25, -0.0037], ["O", "4f", 0.1437, 0.5271, 0.3287]], "relaxed_in": "r²SCAN", "starting_structure": "a calculated one from the Alexandria database"}, "ground_state": {"method": "r²SCAN", "program": "dft", "energy_above_hull_meV_per_atom": 26, "magnetic_order": "none"}, "notes_on_the_results": {"notes": ["By Löwdin's projections in the DFT code, Au's d orbitals hold 9.00 electrons, and dxy + dx²−y² − (dxz + dyz)/2 − dz² is −0.66, with z along the axis of Vzz. These counts move charge from anions to cations, so they compare only between sites with like neighbours, and to about 0.03 electron. A positive imbalance makes Vzz more positive, but uneven p orbitals, which aren't counted, often outweigh it.", "The gradient at Au is less sure than the known error says. Those of linear gold(I) were 11 to 38% too small, and those of square-planar gold(III) up to 1.9 mm/s off, most of all where the measured one is near zero.", "The remaining notes are on the crystal's structure and ground state.", "The crystal's relaxation moved far from the starting structure.", "The crystal lies 26 meV per atom above another structure of this formula, a measured one (COD 1510212) in space group Pbcm."]}, "run_times": {"this_property": ["r²SCAN single point with electric field gradients (10 atoms, 240 k-points): 31 s on 4 vCPUs (Intel Xeon).", "r²SCAN single point (10 atoms, 240 k-points): 25 s on 4 vCPUs (AMD EPYC).", "Together these used 3.7 vCPU-minutes."]}}